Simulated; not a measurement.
{"formula": "YWN3", "space_group": "Cmcm", "property": "spin–orbit splittings at the band edges", "method": {"name": "r²SCAN with spin–orbit coupling", "program": "dft", "known_error": "In our tests on 11 semiconductors with no atom heavier than tellurium, r²SCAN's split-off energies were typically 5% under the measured ones (in Carrier and Wei, arXiv:cond-mat/0403409), while its gaps are usually too narrow, and its spin splittings have had only one test against measurement (Sakano et al., arXiv:1205.3005)."}, "notes": ["The bands, and so the gap, were made self-consistent with spin–orbit coupling, with no atom moved.", "The crystal has an inversion, which with time reversal keeps every level twofold, so no band's spins are split.", "Coordinates of k are in the reciprocal axes of the conventional cell.", "The remaining notes are on the crystal's structure and ground state.", "The gap in r²SCAN is typically 20 to 30% too narrow, by our tests."], "caution": "The crystal's structure or ground state is in some doubt; see the notes after the results.", "structure": {"cell": {"a": 3.434, "b": 13.166, "c": 6.029}, "sites": [["Y", "4c", 0, 0.1846, 0.25], ["W", "4c", 0, 0.429, 0.25], ["N", "4c", 0, 0.9965, 0.25], ["N", "8f", 0, 0.3404, 0.0186]], "relaxed_in": "r²SCAN", "starting_structure": "a calculated one from the Materials Project"}, "values": {"r²SCAN_gap_without_the_coupling_eV": 1.46, "r²SCAN_gap_with_the_coupling_eV": 1.43, "valence_top_at": "Γ", "conduction_bottom_at": "near k = (0.51, 0.13, 0)", "valence_spin_splitting_meV": 0, "valence_spin_splitting_coefficient_α_eV_Å": 0, "conduction_spin_splitting_meV": 0, "conduction_spin_splitting_coefficient_α_eV_Å": 0}, "ground_state": {"method": "r²SCAN", "program": "dft", "energy_above_hull_meV_per_atom": 28, "magnetic_order": "none"}, "notes_on_the_results": {"notes": ["Without the coupling, neither edge is a threefold level that lies clear of the other bands, so no split-off energy is given.", "The remaining notes are on the crystal's structure and ground state.", "The crystal lies 28 meV per atom above another structure of this formula, one from our own calculations in space group Pnma."]}, "run_times": {"this_property": ["r²SCAN+SOC single point with band energies (10 atoms, 80 k-points, with a search for the band edges over many further k-points): 10 s on 16 vCPUs (AMD EPYC)."]}}